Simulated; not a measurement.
{"material": "amorphous Si₇₁Al₁₆B₁₃ oxynitride with 33% N", "family": "silicate glasses and oxynitrides", "design": {"base": "Si", "second": "B", "second_percent": 13, "third": "Al", "third_percent": 16, "fourth": null, "fourth_percent": 0, "nitrogen": 33}, "nominal_atomic_percent": {"Al": 6.17, "B": 5.01, "N": 20.27, "O": 41.15, "Si": 27.39}, "method": "One cell of this glass, which learned potentials quenched from the melt and DFT then relaxed. One cell's values scatter about the glass's. Springs kept the hot anions from pairing. So fast a quench leaves more disorder than a real glass has, and the composition may really crystallise or unmix. VASP then calculated the cells in r²SCAN+rVV10 at one k-point, without spin. A cell counts as relaxed if no force is over 0.15 eV/Å. A learned potential proposes how the ions follow a strain or a field, and directions in which it slides are pinned. That can leave one cell's modulus a fifth too high. The moduli are Voigt's averages, an upper bound. Neighbours are counted within 1.32 times the cation's usual distance to its three nearest anions, and their means are over the cations. The mean bond length averages each kind of bond's median. The formation energy is from the elements' crystals and molecules, whose runs had their own cutoff and k-meshes, with no correction. The electrons' responses are plain r²SCAN's. The spectrum is of independent electrons on a finer mesh, with the empty bands raised by HSE06's shift. Tauc's line is fitted where α is 30,000 to 200,000 per cm, and no gap is given where it ends well below the cells' lowest transitions. The index is at 633 nm, from ε∞ in a finite field, with that spectrum's dispersion.", "check_against_measurements": {"summary": "Against measurements on dense films and bulk glasses of oxides and oxynitrides, this method's mean error, and its root-mean-square error in a change, were: density 1% low and 5% (45 cases); Young's modulus 18% low and 21% (29 cases); index 1% high and 3% (34 cases); dielectric constant κ 3% low and 37% (76 cases); Tauc gap 13% low and 23% (31 cases, and 1 with no value). Over amorphous materials of all sorts, they were 1% high and 2% for 50 bond lengths, and 1% high and 13% for 53 coordination numbers. No formation energy or thermal conductivity was compared.", "properties": {"density": {"bar": "met", "least_change_taken_as_resolved": "12%"}, "Young's modulus": {"bar": "missed, with an error in a change of 21% (23% among films), against a bar of 11% and 64% for predicting no change", "least_change_taken_as_resolved": "26%"}, "refractive index": {"bar": "missed, with an error in a change of 4.1% among films, against a bar of 3.5% and 19% for predicting no change", "least_change_taken_as_resolved": "7%"}, "dielectric constant κ": {"bar": "missed, with an error in a change of 37% (45% among films), against a bar of 15% and 90% for predicting no change", "least_change_taken_as_resolved": "57%"}, "Tauc gap": {"bar": "missed, with an error in a change of 23%, against a bar of 9% and 39% for predicting no change", "least_change_taken_as_resolved": "26%"}, "mean bond length": {"bar": "missed, with an error in a change of 2.7% among films, against a bar of 2% and 22% for predicting no change", "least_change_taken_as_resolved": "4%"}, "mean coordination number": {"bar": "missed, with an error in a change of 13% (15% among films), against a bar of 10% and 69% for predicting no change", "least_change_taken_as_resolved": "17%"}}}, "caution": "Some of these results are doubtful; see the notes after them.", "atoms_in_the_cell": {"Al": 6, "B": 5, "N": 21, "O": 41, "Si": 28}, "density_g_per_cm3": 2.717, "youngs_modulus_gpa": 121.531, "mean_coordination": 3.872, "mean_bond_length_angstrom": 1.67, "formation_energy_ev_per_atom": -2.235, "static_dielectric_constant": 6.213, "refractive_index": 1.712, "tauc_gap_ev": 5.449, "bulk_modulus_gpa": 90.077, "shear_modulus_gpa": 47.654, "electronic_dielectric_constant": 2.878, "hse06_gap_between_levels_at_gamma_ev": 4.896, "failures": [], "structure_from_the_learned_potential": {"cubic_cell_side_angstrom": 10.626, "positions_angstrom": {"Al": [[9.194, 5.864, 0.063], [8.928, 2.05, 4.162], [0.526, 10.363, 8.912], [7.836, 10.381, 5.177], [6.166, 2.62, 6.019], [6.56, 7.636, 5.243]], "B": [[10.115, 2.974, 7.342], [3.789, 5.129, 1.764], [4.623, 8.054, 6.887], [0.606, 2.102, 10.5], [9.089, 0.838, 10.488]], "N": [[6.006, 4.139, 7.27], [3.264, 8.535, 7.068], [1.33, 1.163, 9.718], [5.543, 8.844, 6.165], [10.172, 2.345, 6.166], [9.481, 10.429, 9.575], [10.537, 2.777, 3.358], [9.708, 0.258, 4.657], [6.23, 10.491, 4.165], [1.275, 8.67, 8.995], [1.72, 10.562, 3.034], [3.483, 10.315, 4.981], [3.61, 10.41, 8.949], [9.399, 7.851, 8.195], [0.097, 5.904, 9.616], [0.88, 4.59, 5.439], [5.276, 1.014, 6.672], [9.157, 4.598, 1.471], [8.475, 10.333, 6.986], [9.981, 1.837, 0.531], [4.131, 5.603, 3.079]], "O": [[5.251, 5.341, 9.536], [2.882, 8.0, 2.376], [1.043, 3.451, 10.57], [3.562, 5.985, 0.737], [1.079, 9.12, 5.168], [7.198, 9.034, 9.409], [10.071, 3.402, 8.538], [9.429, 5.379, 6.863], [3.5, 1.543, 0.535], [10.164, 8.819, 3.016], [3.443, 5.035, 6.308], [1.233, 6.589, 7.246], [6.938, 9.304, 1.62], [4.979, 6.801, 7.363], [8.338, 6.757, 2.914], [5.569, 1.508, 9.337], [4.407, 10.019, 2.155], [0.594, 0.13, 7.205], [1.999, 2.02, 4.969], [5.671, 5.931, 5.109], [3.777, 7.698, 9.505], [1.818, 4.26, 8.112], [7.738, 1.011, 0.078], [8.228, 2.315, 2.585], [3.166, 7.516, 4.813], [8.876, 4.678, 4.347], [6.695, 4.81, 2.858], [7.053, 3.457, 9.868], [7.458, 6.918, 6.533], [5.321, 3.462, 4.702], [8.463, 7.389, 0.4], [7.997, 8.583, 4.59], [7.847, 5.643, 8.911], [3.771, 3.813, 1.539], [10.118, 6.919, 4.791], [5.823, 7.39, 0.407], [3.815, 1.76, 3.152], [5.801, 2.211, 1.304], [7.619, 1.839, 5.344], [5.422, 7.995, 3.466], [2.407, 9.795, 0.536]], "Si": [[9.98, 5.412, 5.336], [8.499, 6.513, 7.616], [3.894, 7.259, 3.406], [6.517, 4.598, 8.85], [5.446, 4.813, 3.872], [1.89, 5.176, 6.75], [2.731, 0.499, 10.274], [0.356, 9.917, 3.914], [8.285, 5.129, 2.843], [7.158, 8.314, 0.291], [9.189, 7.79, 3.792], [2.758, 0.921, 4.04], [5.007, 5.378, 6.6], [6.568, 2.055, 10.52], [4.615, 6.613, 10.311], [2.637, 8.902, 5.543], [0.396, 7.293, 8.543], [9.911, 0.498, 6.404], [4.248, 2.303, 1.705], [2.917, 8.775, 8.68], [5.83, 9.54, 2.805], [2.82, 9.584, 2.056], [9.569, 2.905, 1.87], [4.821, 0.687, 8.227], [0.706, 4.366, 9.286], [0.714, 2.991, 4.79], [5.116, 10.356, 5.472], [8.565, 9.436, 8.512]]}}, "structure_relaxed_by_dft": {"cubic_cell_side_angstrom": 10.607, "positions_angstrom": {"Al": [[9.167, 5.854, 0.048], [8.909, 2.038, 4.138], [0.53, 10.335, 8.888], [7.825, 10.364, 5.162], [6.168, 2.622, 6.009], [6.542, 7.63, 5.226]], "B": [[10.093, 2.979, 7.34], [3.773, 5.119, 1.758], [4.62, 8.042, 6.885], [0.617, 2.089, 10.477], [9.083, 0.83, 10.469]], "N": [[6.023, 4.136, 7.258], [3.255, 8.512, 7.061], [1.339, 1.169, 9.673], [5.535, 8.838, 6.166], [10.167, 2.338, 6.171], [9.467, 10.403, 9.556], [10.52, 2.779, 3.351], [9.693, 0.263, 4.644], [6.22, 10.478, 4.161], [1.275, 8.649, 8.99], [1.712, 10.551, 3.024], [3.474, 10.295, 4.976], [3.613, 10.39, 8.935], [9.383, 7.839, 8.174], [0.1, 5.892, 9.599], [0.878, 4.589, 5.419], [5.276, 1.029, 6.657], [9.134, 4.585, 1.456], [8.454, 10.321, 6.971], [9.98, 1.818, 0.534], [4.112, 5.594, 3.072]], "O": [[5.248, 5.328, 9.529], [2.873, 7.985, 2.369], [1.05, 3.442, 10.56], [3.54, 5.974, 0.727], [1.073, 9.096, 5.147], [7.17, 9.016, 9.388], [10.042, 3.397, 8.54], [9.404, 5.359, 6.844], [3.475, 1.532, 0.56], [10.139, 8.804, 2.996], [3.444, 5.015, 6.294], [1.234, 6.58, 7.233], [6.931, 9.298, 1.618], [4.975, 6.783, 7.356], [8.299, 6.743, 2.906], [5.556, 1.524, 9.327], [4.401, 10.001, 2.149], [0.594, 0.107, 7.183], [1.988, 2.009, 4.981], [5.662, 5.929, 5.092], [3.793, 7.69, 9.487], [1.807, 4.239, 8.089], [7.73, 1.01, 0.068], [8.212, 2.294, 2.564], [3.162, 7.497, 4.812], [8.842, 4.668, 4.335], [6.665, 4.789, 2.835], [7.06, 3.455, 9.863], [7.44, 6.908, 6.513], [5.306, 3.458, 4.703], [8.459, 7.385, 0.397], [7.979, 8.576, 4.573], [7.846, 5.638, 8.908], [3.763, 3.802, 1.537], [10.093, 6.911, 4.777], [5.818, 7.369, 0.43], [3.808, 1.759, 3.164], [5.79, 2.2, 1.309], [7.624, 1.853, 5.341], [5.416, 7.983, 3.464], [2.398, 9.777, 0.529]], "Si": [[9.956, 5.402, 5.315], [8.484, 6.506, 7.596], [3.883, 7.246, 3.402], [6.516, 4.59, 8.841], [5.425, 4.804, 3.862], [1.89, 5.167, 6.731], [2.729, 0.502, 10.25], [0.351, 9.9, 3.898], [8.256, 5.113, 2.823], [7.148, 8.301, 0.295], [9.162, 7.776, 3.772], [2.746, 0.917, 4.042], [5.011, 5.365, 6.587], [6.562, 2.055, 10.511], [4.611, 6.601, 10.304], [2.631, 8.884, 5.54], [0.395, 7.279, 8.534], [9.892, 0.502, 6.391], [4.238, 2.296, 1.715], [2.915, 8.756, 8.671], [5.823, 9.529, 2.803], [2.812, 9.57, 2.05], [9.56, 2.899, 1.86], [4.818, 0.694, 8.212], [0.711, 4.357, 9.279], [0.708, 2.984, 4.789], [5.107, 10.349, 5.466], [8.542, 9.422, 8.491]]}}, "notes_on_the_results": {"known_limit": "Over the 6 cells of amorphous Si₇₁Al₁₆B₁₃ oxynitride with 33% N, 4 of the 30 B atoms have only two neighbours. The learned potential's fast quench often leaves such atoms, so boron's coordination here, and the properties that depend on it, needn't be a real glass's."}, "run_times": ["melt and quench on the learned potential PET-MAD-S 1.6 (with VASP's single points, to correct its pressure), 6 runs (96 to 101 atoms): 3,994 to 7,881 s each on 4 vCPUs (AMD EPYC, Intel Xeon).", "r²SCAN+rVV10 relaxation in VASP, 6 runs (96 to 101 atoms): 252 to 563 s each on 16 vCPUs (AMD EPYC).", "r²SCAN response to a field in VASP, 4 runs (96 to 101 atoms): 534 to 1,201 s each on 16 vCPUs (AMD EPYC, Intel Xeon).", "r²SCAN+rVV10 force constants in VASP, 4 runs (96 to 101 atoms): 509 to 1,004 s each on 16 vCPUs (AMD EPYC).", "r²SCAN+rVV10 elastic constants in VASP, 6 runs (96 to 101 atoms): 717 to 1,686 s each on 16 vCPUs (AMD EPYC, Intel Xeon).", "HSE06 levels in VASP, 4 runs (96 to 101 atoms): 95 to 133 s each on 16 vCPUs (AMD EPYC, Intel Xeon).", "r²SCAN optical spectrum in VASP, 4 runs (96 to 101 atoms): 408 to 661 s each on 16 vCPUs (AMD EPYC)."]}